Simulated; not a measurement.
{"formula": "LuVO3", "space_group": "Pnma", "property": "electric field gradients and quadrupole couplings", "method": {"name": "r²SCAN+U (U = 1 eV on V)", "program": "dft", "known_error": "In our tests on 74 crystals, none a known magnet or with a U, 83 quadrupole couplings lay typically 10% from the measured ones, but small ones can be far off, and in four salts with nearly degenerate d orbitals Fe's Mössbauer splittings were mostly 1.6 to 3 times too large."}, "notes": ["The gradients are for atoms at rest. Vzz is the tensor's principal value of largest size. A coupling is the size of eQVzz/h, for the isotope's tabulated quadrupole moment Q (Stone, IAEA, INDC(NDS)-0833, 2021). A site's number counts its element's sites in the structure's order.", "Spin–orbit coupling is left out, which can move the gradients at and beside Lu. In our tests it moved some heavy elements' by next to nothing, and Bi's in Bi₂Se₃ by over half.", "The gradients are those of the magnetic state, whose order, uneven filling of the orbitals or slight distortion can give a site a gradient or an asymmetry that the structure's symmetry forbids. Where it makes a site's atoms differ, the largest is given. An NQR line leaves out the hyperfine field of that order, which would split it.", "The remaining notes are on the crystal's structure and ground state.", "In our tests on oxides, the gap in r²SCAN with a U missed measured ones by 0.5 eV on average, and was about as often too wide as too narrow.", "r²SCAN+U can choose the wrong magnetic order, or give one to a crystal that really has none."], "caution": "The crystal's structure or ground state is in some doubt; see the notes after the results.", "structure": {"cell": {"a": 5.634, "b": 7.479, "c": 5.195}, "sites": [["Lu", "4c", 0.0737, 0.25, 0.4784], ["V", "4a", 0, 0, 0], ["O", "4c", 0.4494, 0.25, 0.6252], ["O", "8d", 0.1863, 0.5617, 0.6912]], "relaxed_in": "r²SCAN+U (U = 1 eV on V)", "starting_structure": "a calculated one from the Materials Project"}, "values": {"sites": {"Lu": {"Vzz_1e21_V_per_m2": -20.0, "asymmetry": 0.41, "isotope": "175Lu", "quadrupole_coupling_size_MHz": 1690, "highest_NQR_line_MHz": 356}, "V": {"Vzz_1e21_V_per_m2": -6.59, "asymmetry": 0.41, "Vzz_axis": "towards a neighbouring O", "isotope": "51V", "quadrupole_coupling_size_MHz": 8.29, "highest_NQR_line_MHz": 1.74}, "O1": {"Vzz_1e21_V_per_m2": -3.0, "asymmetry": 0.55, "isotope": "17O", "quadrupole_coupling_size_MHz": 1.86, "highest_NQR_line_MHz": 0.529}, "O2": {"Vzz_1e21_V_per_m2": -3.28, "asymmetry": 0.43, "isotope": "17O", "quadrupole_coupling_size_MHz": 2.03, "highest_NQR_line_MHz": 0.59}}}, "ground_state": {"method": "r²SCAN+U", "program": "dft", "energy_above_hull_meV_per_atom": 0, "magnetic_order": "ferromagnetic"}, "notes_on_the_results": {"notes": ["By Löwdin's projections, V's d orbitals hold 3.31 electrons, and dxy + dx²−y² − (dxz + dyz)/2 − dz² is −0.66, with z along the axis of Vzz. These counts move charge from anions to cations, so they compare only between sites with like neighbours, and to about 0.03 electron. A positive imbalance makes Vzz more positive, but uneven p orbitals, which aren't counted, often outweigh it.", "The remaining notes are on the crystal's structure and ground state.", "The electrons with a U may settle in several states, and this is the lowest that a search found in this cell."]}, "run_times": {"this_property": ["r²SCAN+U single point with electric field gradients (20 atoms, 192 k-points, spin-polarised): 28 s on 16 vCPUs (AMD EPYC).", "r²SCAN+U single point (20 atoms, 192 k-points, spin-polarised): 35 s on 16 vCPUs (AMD EPYC).", "Together these used 17 vCPU-minutes."]}}